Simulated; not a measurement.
{"formula": "YBi2FeO6", "space_group": "R3", "property": "Bader charges", "method": {"name": "r²SCAN+U (U = 2.5 eV on Fe), with Bader's analysis of the density", "program": "our DFT code", "known_error": "In our tests on over 100 crystals, our DFT code's and VASP's mean charges of an element differed by 0.01 e in the median, and by about 0.3 e at most, in perchlorates, where our DFT code's match a calculation with all the electrons."}, "notes": ["A Bader charge is not an oxidation state: in a salt it's usually smaller, and in an alloy it also counts how the atoms share the space.", "Our own script averages the atoms' charges, and gives any maximum of the density on a bond between two like atoms of a non-metal or metalloid to those atoms.", "The values leave out spin–orbit coupling.", "The remaining notes are on the crystal's structure and ground state.", "In our tests on oxides, the gap in r²SCAN with a U missed measured ones by 0.5 eV on average, and was about as often too wide as too narrow.", "r²SCAN+U can choose the wrong magnetic order, or give one to a crystal that really has none."], "values": {"mean_charges_e": {"Y": 2.2, "Bi": 1.89, "Fe": 1.92, "O": -1.32}, "mean_basin_volumes_Å3": {"Y": 12.3, "Bi": 19.3, "Fe": 8.1, "O": 13.9}}, "structure": {"cell": {"a": 5.824, "c": 14.546}, "sites": [["Y", "3a", 0, 0, 0], ["Bi", "3a", 0, 0, 0.218], ["Bi", "3a", 0, 0, 0.716], ["Fe", "3a", 0, 0, 0.5039], ["O", "9b", 0.0119, 0.4272, 0.7778], ["O", "9b", 0.05, 0.763, 0.6053]], "relaxed_in": "r²SCAN+U (U = 2.5 eV on Fe)", "starting_structure": "a calculated one from the Alexandria database"}, "ground_state": {"method": "r²SCAN+U", "program": "our DFT code", "energy_above_hull_meV_per_atom": 87, "magnetic_order": "antiferromagnetic"}, "run_times": {"this_property": ["Our DFT code, r²SCAN+U single point with Bader charges (20 atoms, 200 k-points, spin-polarised): 1.9 min on 16 vCPUs (AMD EPYC)."]}}